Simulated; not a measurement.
{"fragment": "SiH3SiH2", "formula": "Si2H5", "covered_by": "acac*, 3 in the cell, or 1.7 a nm²", "abbreviations": {"acac": "acetylacetonate, C5H7O2"}, "face": "Rh(211)", "about": "Part of a network of reactions for the thermal atomic layer deposition of Rh on itself. The slab was cut from the crystal at rev-vdW-DF2's lattice (a = 3.811 Å), and is 8.4 Å thick, with its lowest 50% of atoms held. It has (111) terraces three atoms wide, between (100) steps. In rev-vdW-DF2's tests of this slab with Cl, CO and an adatom, a finer k-mesh than the energies' moved an energy of adsorption by up to 0.02 eV (1.3%), a wider cell (where the site was the same) by 0.006 eV (0.4%), and more held layers by 0.03 eV (1.7%), where the percentages are of those energies' mean size. The clean slab has no moment in rev-vdW-DF2, but r²SCAN+rVV10 has a magnetic state that is 2 meV an atom lower, which isn't used.", "method": "Plane-wave PAW DFT in our DFT code. rev-vdW-DF2 made the structures and vibrations, from starts that learned potentials proposed, and r²SCAN+rVV10, optB88-vdW and RPBE are single points on those structures. optB88-vdW is close kin to rev-vdW-DF2, so their agreement shows little. RPBE has no dispersion, so it binds large fragments too weakly, to the slab and to each other. A star marks what is adsorbed. Energies are electronic, with no zero-point energy unless they say so. PET-MAD ran with D3 dispersion. The slab is Rh120, with its lowest 60 atoms held, in a cell of 1.78 nm² by 25 Å, with a dipole correction. Its k-mesh is 2×2 shifted for structures and 2×2 shifted for energies, which are extrapolated from a Gaussian smearing of 0.2 eV. Each energy had a search for lower electronic states. rev-vdW-DF2's also tested for a magnet, and the other methods have spin only where it found one. In a bond or a structure the slab's atoms are marked (s) and the layer's (l), and z is from the slab's highest atom under the layer alone. Atoms count as bonded within 1.22 times the sum of their covalent radii plus 0.1 Å, and hollows of different stacking aren't told apart. Wavenumbers are with the slab held still, so by the reduced mass the stretch of a bond to one of its atoms is too low, by up to about half where that atom is much the lighter. The layer is held still too, so the stretch of a heavy atom's bond to one of its light atoms can be several times too low. The layer's copies are spectators, and whatever the equation names is added to them. Every structure has that same count, which stay whole on the slab but are arranged anew, and its energy is taken against the layer alone, as its own search arranged it, which needn't be the lowest way. What is added can squeeze the spectators into the rest of a small cell, which can cost more than on a wide face at this coverage. Only a metal atom that is added, bare or in a complex, may bond to spectators, and not if one of its ligands is their like. Any other bond to one counts as another species, and so as another step. Whether such a layer would form, or last at a process's temperature, isn't tested here.", "the_layer_alone_in_rev-vdW-DF2": {"copies_by_their_bonds": {"C to 1 Rh (×2); O to 1 Rh (×2)": 2, "C to 1 Rh (×3); O to 1 Rh (×2)": 1}}, "known_errors": ["Against 9 binding energies of H, O and small molecules on Ru, Rh and Ir, derived from measurements, the mean absolute error was 0.33 eV (29% of the mean size) in rev-vdW-DF2, 0.49 (43%) in r²SCAN+rVV10, 0.33 (29%) in optB88-vdW and 0.29 (25%) in RPBE. In rev-vdW-DF2, all of them were too strong. RPBE's error is mostly that of NH₃ and two alkanes, which it binds too weakly or not at all. In rev-vdW-DF2, 7 differences between them of over 0.2 eV (0.61 on average) were 25% off, and 100% had the right sign. So rev-vdW-DF2 missed our pass mark (0.2 eV and 25%, with differences under 50% off and 85% right in sign). Trends between faces are barely tested. No measured case had a halogen, a precursor or a large ligand, or was on Mo or a compound.", "That check is of clean faces. Among spectators only two values were checked, water's binding among O on Ru and CO's barrier to burning among O on Rh (with 0.44 of a layer, against the measured 0.5), and the mean absolute error was 0.18 eV (20% of the mean size) in rev-vdW-DF2, 0.33 (37%) in r²SCAN+rVV10, 0.18 (21%) in optB88-vdW and 0.27 (30%) in RPBE. These are too few for a pass.", "A lower arrangement may exist. A fragment that is no step's reactant has seldom had such a start.", "Of 161 random states and tops on covered faces, a search twice as long from another seed found one lower by over 0.1 eV for 29 (18%), by 1.12 eV at most, and only a higher one for 25. It found one for 1 of the 2 that had none.", "In 14 random cases with no spin in the narrower cells, VASP's r²SCAN+rVV10 gave the saddles' heights over their two ends within 0.008 eV of this program's on average (1.0% of their mean size), and 0.04 eV at worst."], "search": "The learned potential PET-MAD relaxed 56 starts, and then 32 changes to the lowest. Some were set aside, as it broke up (47 starts); it bonded to a spectator (5 starts); one of the slab's atoms left its site (1 start). Another learned potential relaxed the lowest again. DFT relaxed 2 of the proposed structures.", "reaction": "2 SiH4(g) → SiH3SiH2* + 1.5 H2(g)", "its_energy_eV": {"covered": {"rev-vdW-DF2": -1.64, "r²SCAN+rVV10": -1.89, "optB88-vdW": -1.6, "RPBE": -0.83, "range": "1.06 eV, 71% of their mean size (0.29 eV without RPBE)", "signs": "agree"}, "clean": {"rev-vdW-DF2": -2.64, "r²SCAN+rVV10": -2.99, "optB88-vdW": -2.47, "RPBE": -1.89}}, "rise_from_the_clean_face_eV": {"rev-vdW-DF2": 1.0, "r²SCAN+rVV10": 1.09, "optB88-vdW": 0.87, "RPBE": 1.06, "range": "0.22 eV, 22% of their mean size (0.22 eV without RPBE)", "signs": "agree"}, "in_rev-vdW-DF2": {"bonded": "Si to 2 Rh; H to 1 Rh", "bonded_on_the_clean_face": "Si to 3 Rh; H to 1 Rh (×2)", "bonds_to_the_slab_Å": {"Si1–Rh(s)": [2.33, 2.4], "H2–Rh(s)": [1.69]}, "own_bonds_Å": {"Si1–H2": 1.75, "Si1–H3": 1.5, "Si1–Si4": 2.35, "Si4–H5": 1.5, "Si4–H6": 1.49, "Si4–H7": 1.5}, "bader_charge_e": 0.35, "bader_charges_e": {"Si1": 1.37, "H2": -0.35, "H3": -0.61, "Si4": 1.89, "H5": -0.65, "H6": -0.65, "H7": -0.65}, "work_function_eV": {"the_layer_alone": 4.52, "with_it": 4.55}, "wavenumbers_cm-1": "64 65 87 121 174 278 299 428 444 483 579 681 829 897 911 917 1593 2113 2127 2140 2185", "to_the_nearest_spectators_Å": ["H6–H(l) 2.39", "H3–O(l) 2.51", "H7–H(l) 2.62"], "structure_Å": "Si1 0.00 0.00 1.83; H2 0.05 -1.74 1.65; H3 1.33 0.28 2.47; Si4 -1.63 0.07 3.52; H5 -1.26 -0.80 4.69; H6 -2.95 -0.39 3.01; H7 -1.79 1.47 4.03; Rh(s) -0.09 -1.53 -0.02; Rh(s) -0.70 1.11 -0.09; H(l) -4.38 -1.96 1.90; O(l) 3.56 0.37 1.31; H(l) -2.81 3.44 2.65"}, "notes": ["Some of the clean face's values are from a cell of another width."], "doubts": ["Some of these results are doubtful; see the notes after them."], "notes_on_the_results": {"doubts": ["In rev-vdW-DF2 3 of 4 starts of SiH3SiH2* on the clean face didn't stay as they were. The lowest of those became SiHSiH* + 3 H*, 4.00 eV below the given state, which may be short-lived."]}, "run_times": ["a search for a fragment's layers with the learned potential PET-MAD (260 atoms): 11,988 s on 16 vCPUs (AMD EPYC).", "anneals by molecular dynamics, and relaxations with a learned potential, and not DFT (162 atoms): 139 s on one shared H100.", "relaxations with a learned potential, and not DFT, 2 runs (162 to 169 atoms): 2 to 3 s each on one shared H100.", "rev-vdW-DF2 relaxation of a slab in our DFT code, 6 runs (162 to 169 atoms): 449 to 1,946 s each on 16 vCPUs (AMD EPYC).", "rev-vdW-DF2 single point on a slab in our DFT code, with a search for lower electronic states, 4 runs (162 to 169 atoms): 250 to 747 s each on 16 vCPUs (AMD EPYC, Intel Xeon).", "a search for a fragment's poses with the learned potential PET-MAD (127 atoms): 307 s on 16 vCPUs (AMD EPYC).", "a search for a fragment's poses among spectators with the learned potential PET-MAD (169 atoms): 1,138 s on 16 vCPUs (AMD EPYC).", "r²SCAN+rVV10 single point on a slab in our DFT code, with a search for lower electronic states, 2 runs (162 to 169 atoms): 286 to 292 s each on 16 vCPUs (AMD EPYC).", "optB88-vdW single point on a slab in our DFT code, with a search for lower electronic states, 2 runs (162 to 169 atoms): 106 to 229 s each on 16 vCPUs (AMD EPYC, Intel Xeon).", "RPBE single point on a slab in our DFT code, with a search for lower electronic states, 2 runs (162 to 169 atoms): 124 to 128 s each on 16 vCPUs (Intel Xeon).", "rev-vdW-DF2 force constants of an adsorbate by finite differences in our DFT code, 2 runs (169 atoms): 838 to 1,226 s each on 16 vCPUs (AMD EPYC)."]}